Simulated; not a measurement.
{"formula": "Tl2O", "space_group": "R-3m", "property": "band gap under pressure", "method": {"name": "r²SCAN+rVV10, from cells of slightly less and more volume with the shape and atoms relaxed, at 0 K", "program": "dft", "known_error": "In our tests of r²SCAN on nine mostly stiff crystals without moments, the gap's dE/d ln V was on average 1.0 eV from the measured one and its dE/dP 7 meV per GPa, though a soft crystal's error per GPa can be many times that."}, "notes": ["Its molecules, chains or layers are only weakly bound to one another, so the modulus, and any slope per GPa, is rough.", "The slopes leave out spin–orbit coupling, which can change them.", "The remaining notes are on the crystal's structure and ground state.", "With spin–orbit coupling a gap in r²SCAN+rVV10 is usually too narrow, so it needn't be nearer the real one than the gap without."], "caution": "The crystal's structure or ground state is in some doubt; see the notes after the results.", "values": {"gap_slope_with_pressure_meV_per_GPa": -78.2, "gap_slope_with_log_volume_eV": 2.16, "least_direct_gap_slope_with_log_volume_eV": 1.54, "hydrostatic_bulk_modulus_GPa": 27.6}, "structure": {"cell": {"a": 3.502, "c": 38.315}, "sites": [["Tl", "6c", 0, 0, 0.1225], ["Tl", "6c", 0, 0, 0.2897], ["O", "6c", 0, 0, 0.4165]], "relaxed_in": "r²SCAN+rVV10", "starting_structure": "a measured one from the Crystallography Open Database"}, "ground_state": {"method": "r²SCAN+rVV10", "program": "dft", "energy_above_hull_meV_per_atom": 0, "band_gap_eV": 0.79, "band_gap_with_spin_orbit_eV": 0.68, "magnetic_order": "none"}, "notes_on_the_results": {"notes": ["With 2% less and more volume (steps of 0.02 in ln V), and the shape and atoms relaxed, the pressure changes by +0.60 and −0.51 GPa, which is a bulk modulus of 27.6 GPa. Each 1% of volume changes a by 0.20% and c by 0.61%.", "The r²SCAN+rVV10 gap changes by −41 meV when squeezed and by +46 meV when stretched, so dE/d ln V is 2.16 eV and dE/dP is −78.2 meV per GPa.", "The least direct gap changes by −28 meV when squeezed and by +34 meV when stretched, so its dE/d ln V is 1.54 eV and its dE/dP is −55.8 meV per GPa.", "The remaining notes are on the crystal's structure and ground state.", "At its size, the gap in r²SCAN+rVV10 is typically 20 to 40% too narrow, by our tests, and can be under half the real one."]}, "run_times": {"this_property": ["r²SCAN+rVV10 relaxation in a fixed cell, 5 runs (6 atoms, 289 k-points): from 5 s (1 step) to 9 s (4 steps) on 16 vCPUs (AMD EPYC), summing to 33 s.", "r²SCAN+rVV10 single point with band energies, 3 runs (6 atoms, 196 k-points): from 6 s (bands at 42 k-points) to 9 s (bands at 23 k-points) on 4 vCPUs (AMD EPYC), summing to 21 s.", "Together these used 10 vCPU-minutes."]}}